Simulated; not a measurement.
{"formula": "PdIrTe3", "space_group": "Cmc2_1", "property": "electric field gradients and quadrupole couplings", "method": {"name": "r²SCAN", "program": "our DFT code", "known_error": "These runs use's own PAW data, which differ from the ground state's."}, "notes": ["The gradients are for atoms at rest. Vzz is the tensor's principal value of largest size. A coupling is the size of eQVzz/h, for the isotope's tabulated quadrupole moment Q (Stone, IAEA, INDC(NDS)-0833, 2021). A site's number counts its element's sites in the structure's order.", "Spin–orbit coupling is left out, which can move the gradients at and beside Ir and Te. In our tests it moved some heavy elements' by next to nothing, and Bi's in Bi₂Se₃ by over half."], "caution": "Some of these results are doubtful; see the notes after them.", "values": {"sites": {"Pd": {"Vzz_1e21_V_per_m2": -4.72, "asymmetry": 0.85, "isotope": "105Pd", "quadrupole_coupling_size_MHz": 75.3, "highest_NQR_line_MHz": 20.4}, "Ir": {"Vzz_1e21_V_per_m2": -5.66, "asymmetry": 0.84, "Vzz_axis": "along a", "isotope": "191Ir", "quadrupole_coupling_size_MHz": 112, "highest_NQR_line_MHz": 62.1}, "Te1": {"Vzz_1e21_V_per_m2": 29.0, "asymmetry": 0.09}, "Te2": {"Vzz_1e21_V_per_m2": 17.6, "asymmetry": 0.72}, "Te3": {"Vzz_1e21_V_per_m2": 16.9, "asymmetry": 0.83}}}, "structure": {"cell": {"a": 4.052, "b": 21.007, "c": 5.511}, "sites": [["Pd", "4a", 0, 0.0184, 0], ["Ir", "4a", 0, 0.3249, 0.0086], ["Te", "4a", 0, 0.1294, 0.2441], ["Te", "4a", 0, 0.2119, 0.7956], ["Te", "4a", 0, 0.444, 0.1996]], "relaxed_in": "r²SCAN", "starting_structure": "a calculated one from the Alexandria database"}, "ground_state": {"method": "r²SCAN", "program": "our DFT code", "energy_above_hull_meV_per_atom": 42, "magnetic_order": "none"}, "notes_on_the_results": {"notes": ["By Löwdin's projections in our DFT code, Ir's d orbitals hold 8.15 electrons, and dxy + dx²−y² − (dxz + dyz)/2 − dz² is +0.02, with z along the axis of Vzz. These counts move charge from anions to cations, so they compare only between sites with like neighbours, and to about 0.03 electron. A positive imbalance makes Vzz more positive, but uneven p orbitals, which aren't counted, often outweigh it.", "The gradient at Pd is what is left of large parts that cancel. In our repeats of gradients over 0.3 × 10²¹ V/m² that passed our other checks, our DFT code's and VASP's sizes differed by over a quarter at 3 of 36 sites of Pd.", "The gradient at Ir is less sure than the known error says.", "At Pd, Te1, Te2 and Te3, a coarser mesh of k-points may change the gradient by up to a quarter, or by 0.04 × 10²¹ V/m² where it is small.", "Where the asymmetry is near 1, Vzz's sign and axis say little."]}, "run_times": {"this_property": ["Our DFT code, r²SCAN single point with electric field gradients (10 atoms, 1,600 k-points): 4.7 min on 4 vCPUs (Intel Xeon).", "Our DFT code, r²SCAN single point with electric field gradients on a coarser k-mesh as a check (10 atoms, 960 k-points): 2.0 min on 4 vCPUs (Intel Xeon).", "Our DFT code, r²SCAN single point (10 atoms, 384 k-points): 67 s on 4 vCPUs (AMD EPYC).", "Together these used 31 vCPU-minutes."]}}